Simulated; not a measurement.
{"formula": "Y2Rh4Cu2B", "space_group": "I4/mmm", "property": "relaxed structure and formation energy", "method": {"name": "r²SCAN", "program": "dft", "known_error": "On alloys and other crystals with few anions or none in our tests, it missed measured formation enthalpies by 0.05 eV per atom and volumes by 1.5% on average. Its competing phases and elements may have used any of our builds. Put on one zero, their energies agreed within 0.13 meV per atom in nine of ten, but about one magnetic run in fifty ended in another state."}, "notes": ["A learned potential took the relaxation's first steps, and DFT finished it. No distortion of lower symmetry was looked for, except any that an order of spins or orbitals brings, so the crystal may be unstable against one.", "The hull is built from a list of measured and predicted phases of these elements, in the same method. Most of those were relaxed by a learned potential and then loosely by DFT, which in a few left the potential's cell as it was.", "In our tests the cohesive energies of 22 transition metals missed by 0.4 eV per atom on average, and a compound carries its elements' errors in proportion.", "The states at the Fermi level are averaged over about 0.1 eV.", "The formation energy is relative to hcp Y (ferromagnetic in r²SCAN, unlike the real metal; the moments lower that metal by about 40 meV per Y atom), fcc Rh, fcc Cu and α-rhombohedral B.", "Our list of phases has no other structure of this formula, so none was compared."], "structure": {"cell": {"a": 5.851, "c": 7.777}, "sites": [["Y", "4d", 0, 0.5, 0.25], ["Rh", "8h", 0.2523, 0.2523, 0], ["Cu", "4e", 0, 0, 0.2704], ["B", "2a", 0, 0, 0]], "relaxed_in": "r²SCAN", "before_relaxation": {"source": "a calculated one from the Alexandria database", "space_group": "I4/mmm", "cell": {"a": 5.908, "c": 7.869}, "sites": [["Y", "4d", 0, 0.5, 0.25], ["Rh", "8h", 0.252, 0.252, 0], ["Cu", "4e", 0, 0, 0.2697], ["B", "2a", 0, 0, 0]]}}, "values": {"formation_energy_eV_per_atom": -0.678, "energy_above_hull_meV_per_atom": 0, "cohesive_energy_eV_per_atom": 5.56, "band_gap_eV": 0.0, "states_at_fermi_level_per_eV_per_atom": 0.21, "unenhanced_sommerfeld_coefficient_mJ_per_K2_per_mol_of_atoms": 0.5, "density_g_per_cm3": 9.07, "volume_Å3_per_atom": 14.79, "magnetic_order": "none", "dimensions_of_bonding": 3, "is_polar": false, "nearest_neighbours_Å": {"Rh–B": 2.09, "Cu–B": 2.1, "Y–Rh": 2.84}, "neighbours": {"Y": "8 Rh at 2.84 Å and 4 Cu at 2.93 Å [cuboctahedron]", "Rh": "1 B at 2.09 Å, 4 Cu (2 at 2.72 and 2 at 2.96 Å), 4 Y at 2.84 Å and 4 Rh (2 at 2.90 and 2 at 2.95 Å)", "Cu": "1 B at 2.10 Å, 8 Rh (4 at 2.72 and 4 at 2.96 Å) and 4 Y at 2.93 Å", "B": "4 Rh at 2.09 Å and 2 Cu at 2.10 Å [BRh₄Cu₂ octahedron]"}, "shortest_distances_of_other_pairs_Å": {"Cu–Cu": 3.57, "Y–Y": 3.89}, "lowest_mixture_of_other_formulas": [{"formula": "YRh3B", "space_group": "Pm-3m", "share_of_atoms": 0.556, "formation_energy_eV_per_atom": -0.828, "structure_is_from": "the Materials Project"}, {"formula": "YRhCu4", "space_group": "Cmmm", "share_of_atoms": 0.333, "formation_energy_eV_per_atom": -0.317, "structure_is_by_analogy": true}, {"formula": "YRh", "space_group": "Pm-3m", "share_of_atoms": 0.111, "formation_energy_eV_per_atom": -0.874, "structure_is_from": "the Materials Project"}], "energy_above_that_mixture_meV_per_atom": -15}, "notes_on_the_results": {"notes": ["The relaxed crystal is itself among the listed phases, one from Alexandria.", "No lower state came from starting with parallel spins."]}, "run_times": {"relaxation_and_ground_state": ["The learned potential PET-MAD, first guess at the structure, which DFT may not use (9 atoms): 14 s on 4 vCPUs (AMD EPYC).", "r²SCAN single point, 5 runs (9 atoms): from 8 s (75 k-points, spin-polarised) to 14 s (9×9×9 k-mesh) on 4 vCPUs (AMD EPYC), summing to 51 s.", "r²SCAN relaxation (9 atoms, 7×7×7 k-mesh, 5 steps): 17 s on 4 vCPUs (AMD EPYC).", "r²SCAN relaxation (9 atoms, 9×9×9 k-mesh, 5 steps): 11 s on 16 vCPUs (AMD EPYC).", "r²SCAN single point with band energies (9 atoms, 7×7×7 k-mesh, bands at 150 k-points): 20 s on 4 vCPUs (AMD EPYC).", "Together these used 9.7 vCPU-minutes."]}}